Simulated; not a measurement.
{"formula": "Ca2Ni3", "space_group": "Immm", "property": "orbital make-up of the electronic states", "method": {"name": "r²SCAN, with Löwdin's projections of the states", "program": "our DFT code", "known_error": "In our tests on 61 crystals, our DFT code and VASP agreed within 0.05 eV on a centre and 1 point on a share nine times in ten, but another choice of orbitals often changes a share by 10 to 60% of itself, and typically moves a centre by 0.1 eV, or by 0.3 for an early metal's d and 0.7 for a metal's p."}, "notes": ["Our DFT code projects the states on free atoms' orbitals, made orthogonal by Löwdin's method, and our own script averages over energy, so counts and shares are approximate.", "A shell's centre is the mean energy of the middle 80% of its filled states, over all its element's atoms, and its marks are the means around their 10% and 90% points. Its count includes its share of the bonds, so a formally empty shell has one too.", "Energies are from the Fermi level, and states are counted down to −12 eV. A shell may have gaps between its marks, so its centre is a mean and needn't be a level. Weight in a distant band can pull a mark far out, and the centre too.", "Densities of states are of both spins, and are converged to about 5%, except beside narrow peaks and in dips. Those at the Fermi level are averaged over about 0.1 eV, so beside a steep edge they take in its tail.", "The rest of the states lies in shells that aren't named, such as most elements' outer s, or in no orbital, as between the atoms. Most metals' empty p shells aren't projected on, so their neighbours' counts and shares take in part of that weight.", "The empty d shell of Ca is projected on for the shares, and not for the counts.", "The d shell of Ca is wide enough to take in part of the neighbours' states, so its weight at the Fermi level can be too high."], "caution": "The crystal's structure or ground state is in some doubt; see the notes after the results.", "structure": {"cell": {"a": 4.119, "b": 4.926, "c": 8.727}, "sites": [["Ca", "4i", 0, 0, 0.3058], ["Ni", "2b", 0, 0.5, 0.5], ["Ni", "4g", 0, 0.2459, 0]], "relaxed_in": "r²SCAN", "starting_structure": "a calculated one from the Alexandria database"}, "values": {"filled_shells": {"Ni 3d": {"electrons_per_atom": 9.0, "centre_eV": -1.61, "lower_mark_eV": -2.7, "upper_mark_eV": -0.6}}, "states_at_the_fermi_level_per_eV_per_atom": 0.57, "mean_states_per_eV_per_atom_in_ranges_from_the_fermi_level": {"−1.5 to 0 eV": 1.87, "−0.3 to 0 eV": 0.61, "0 to 0.3 eV": 0.57, "0 to 1.5 eV": 0.59}, "shares_at_the_fermi_level_percent": {"Ni 3d": 67, "Ca 3d": 12, "the rest": 21}, "states_at_the_fermi_level_per_eV_per_atom_of_its_element": {"Ca 3d": 0.17, "Ni 3d": 0.64}}, "ground_state": {"method": "r²SCAN", "program": "our DFT code", "energy_above_hull_meV_per_atom": 22, "magnetic_order": "none"}, "notes_on_the_results": {"notes": ["Within 1.5 eV of the Fermi level the density of states, per eV and atom and averaged over about 0.1 eV, is highest (3.22) at −1.35 eV. It stays above half of that from −2.73 to −0.93 eV, which reaches beyond those 1.5 eV. Within 1.5 eV of the Fermi level it is lowest (0.49) at +0.55 eV.", "The remaining notes are on the crystal's structure and ground state.", "Another structure of this formula, one from Alexandria in space group Cmce, lies 13 meV per atom below the crystal."]}, "run_times": {"this_property": ["Our DFT code, r²SCAN single point with density of states, 2 runs (5 atoms, 10×10×10 k-mesh, 18×18×18 k-mesh for the density of states): 20 s each on 16 vCPUs (AMD EPYC).", "Of these, the runs added for the analysis of the shells (methods run: r²SCAN) used 5.3 vCPU-minutes.", "Of these, the runs added for the analysis of the Fermi level (methods run: r²SCAN) used 5.3 vCPU-minutes.", "A calculation may also rest on runs that weren't added for it."]}}